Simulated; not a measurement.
{"formula": "C2H2Cl2N2PbS2", "space_group": "P2_12_12_1", "property": "refractive index and optical absorption", "method": {"name": "r²SCAN+rVV10 by independent particles, moved to HSE06's gap, without excitons, local fields, phonons or spin–orbit coupling", "program": "dft", "known_error": "In our tests on 54 crystals with direct gaps over 1.2 eV, it missed the refractive index measured below the gap by 3% on average, while Abbe numbers were about a quarter too high, and absorption near the edge was often only half the measured."}, "notes": ["Local fields would lower the index and the absorption most for light polarised perpendicular to its chains. If p, d or f levels of Pb form a band edge, spin–orbit coupling mixes them, which can brighten a weak or forbidden transition, though not one that parity forbids.", "The onsets share the error of HSE06's gap. In our tests on ten halides of Tl or Pb, HSE06 without spin–orbit coupling missed the measured gap by 0.3 eV on average, either way.", "In our tests on five halides of Tl or Pb, HSE06's gap with the coupling was 0.4 to 1.0 eV narrower than the measured one.", "Coordinates of k are in the reciprocal axes of the conventional cell.", "The remaining notes are on the crystal's structure and ground state.", "Without spin–orbit coupling, the gap in r²SCAN+rVV10 of a halide of Tl or Pb is typically about 10% too narrow.", "With spin–orbit coupling a gap in r²SCAN+rVV10 is usually too narrow, so it needn't be nearer the real one than the gap without."], "caution": "Some of these results are doubtful; see the notes after them.", "values": {"refractive_index_at_long_wavelengths": 2.1, "electronic_permittivity": 4.39, "refractive_index_at_589_nm": 2.19, "refractive_index_at_589_nm_by_polarisation": {"along a": 2.05, "along b": 2.2, "along c": 2.3}, "birefringence_at_long_wavelengths": 0.205, "birefringence_at_589_nm": 0.252, "abbe_number": 16, "onset_of_direct_absorption_at_1_per_μm_eV": 3.81, "onset_above_band_gap_eV": 0.11, "onset_of_direct_absorption_at_10_per_μm_eV": 3.84, "direct_absorption_at_589_nm_per_μm": 0, "efficiency_of_an_ideal_solar_cell_0.5_μm_thick_by_direct_absorption_percent": 0.2}, "structure": {"cell": {"a": 4.069, "b": 8.346, "c": 21.941}, "sites": [["Pb", "4a", 0.0486, 0.0411, 0.4507], ["C", "4a", 0.0806, 0.1306, 0.2333], ["C", "4a", 0.186, 0.8206, 0.6328], ["N", "4a", 0.1931, -0.001, 0.2101], ["N", "4a", 0.1747, 0.9711, 0.6547], ["H", "4a", -0.0354, 0.137, 0.2776], ["H", "4a", 0.0922, 0.0683, 0.6308], ["S", "4a", 0.0618, 0.7601, 0.5634], ["S", "4a", 0.1329, 0.298, 0.1885], ["Cl", "4a", 0.0521, 0.3569, 0.6357], ["Cl", "4a", 0.0626, 0.3856, 0.4595]], "relaxed_in": "r²SCAN+rVV10", "starting_structure": "a measured one from the Crystallography Open Database"}, "ground_state": {"method": "r²SCAN+rVV10", "program": "dft", "energy_above_hull_meV_per_atom": 212, "magnetic_order": "none"}, "notes_on_the_results": {"notes": ["Every transition is moved up by 0.70 eV, which makes the least direct gap 3.81 eV, as in HSE06. The band gap in HSE06 is 3.70 eV, and without phonons nothing is absorbed between the two.", "The transition across r²SCAN+rVV10's least direct gap, at a point near k = (0, 0.4, 0), is weak: its Kane energy 2|p|²/m is 0.27 eV, as a mean over polarisations (0.17 along a, 0.05 along b and 0.60 along c). That is summed over the 2 transitions within about 0.03 eV of the lowest. The first transition at that point whose mean Kane energy is 1 eV or more lies 0.73 eV higher. But absorption is strong just above that gap, so the transition across the least direct gap doesn't describe the edge.", "The polarisations' onsets lie close together: their spread, from where one reaches 1 per μm to where all do, is 0.02 eV.", "Up to 11 eV, the mean ε₂, smoothed by 0.1 eV, has peaks of 4.0 at 4.0 eV, 3.6 at 5.3 eV, 7.1 at 6.6 eV and 5.6 at 7.4 eV.", "Spin–orbit coupling, which is left out, narrows the least direct gap by 0.29 eV, and may move the onsets by as much."]}, "run_times": {"this_property": ["HSE06 single point with band energies (44 atoms, 15 k-points, bands at 10 k-points): 65 s on 32 vCPUs (AMD EPYC).", "r²SCAN+rVV10 single point with independent-particle optics (44 atoms, 24 k-points, 12-point k-mesh for the optics, 270 bands, k·p interpolation between the k-points): 53 s on 16 vCPUs (AMD EPYC).", "r²SCAN+rVV10 single point with independent-particle optics (44 atoms, 24 k-points, 1 k-point for the optics, 74 empty bands): 41 s on 16 vCPUs (AMD EPYC).", "Together these used 60 vCPU-minutes."]}}